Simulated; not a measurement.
{"formula": "BaCaZn2Ga2", "space_group": "P-3m1", "property": "orbital make-up of the electronic states", "method": {"name": "r²SCAN, with Löwdin's projections of the states", "program": "our DFT code", "known_error": "In our tests on 61 crystals, our DFT code and VASP agreed within 0.05 eV on a centre and 1 point on a share nine times in ten, but another choice of orbitals often changes a share by 10 to 60% of itself, and typically moves a centre by 0.1 eV, or by 0.3 for an early metal's d and 0.7 for a metal's p."}, "notes": ["Our DFT code projects the states on free atoms' orbitals, made orthogonal by Löwdin's method, and our own script averages over energy, so counts and shares are approximate.", "A shell's centre is the mean energy of the middle 80% of its filled states, over all its element's atoms, and its marks are the means around their 10% and 90% points. Its count includes its share of the bonds, so a formally empty shell has one too.", "In our tests against measurement (in arXiv:1505.05245 and arXiv:2007.11150), r²SCAN put the d states of Zn and Cd 1.6 to 3.2 eV too high.", "Energies are from the Fermi level, and states are counted down to −17 eV. A shell may have gaps between its marks, so its centre is a mean and needn't be a level. Weight in a distant band can pull a mark far out, and the centre too.", "Densities of states are of both spins, and are converged to about 5%, except beside narrow peaks and in dips. Those at the Fermi level are averaged over about 0.1 eV, so beside a steep edge they take in its tail.", "The rest of the states lies in shells that aren't named, such as most elements' outer s, or in no orbital, as between the atoms. Most metals' empty p shells aren't projected on, so their neighbours' counts and shares take in part of that weight.", "The empty d shells of Ba and Ca are projected on for the shares, and not for the counts.", "The d shells of Ba and Ca are wide enough to take in part of the neighbours' states, so their weight at the Fermi level can be too high.", "These states are calculated without spin–orbit coupling, which would split Ba 5p."], "structure": {"cell": {"a": 4.579, "c": 8.003}, "sites": [["Ba", "1a", 0, 0, 0], ["Ca", "1b", 0, 0, 0.5], ["Zn", "2d", "1/3", "2/3", 0.3104], ["Ga", "2d", "1/3", "2/3", 0.6963]], "relaxed_in": "r²SCAN", "starting_structure": "a calculated one from the Alexandria database"}, "values": {"filled_shells": {"Ba 5p": {"electrons_per_atom": 6.0, "centre_eV": -13.9, "lower_mark_eV": -14.1, "upper_mark_eV": -13.8}, "Zn 3d": {"electrons_per_atom": 10.0, "centre_eV": -7.26, "lower_mark_eV": -7.5, "upper_mark_eV": -7.1}, "Ga 4s": {"electrons_per_atom": 1.6, "centre_eV": -6.04, "lower_mark_eV": -7.9, "upper_mark_eV": -2.7}, "Ga 4p": {"electrons_per_atom": 3.4, "centre_eV": -1.7, "lower_mark_eV": -5.1, "upper_mark_eV": -0.4}}, "states_at_the_fermi_level_per_eV_per_atom": 0.37, "mean_states_per_eV_per_atom_in_ranges_from_the_fermi_level": {"−1.5 to 0 eV": 0.57, "−0.3 to 0 eV": 0.39, "0 to 0.3 eV": 0.38, "0 to 1.5 eV": 0.4}, "shares_at_the_fermi_level_percent": {"Ga 4p": 45, "Ba 5d": 28, "Ca 3d": 13, "Ga 4s": 2, "Zn 3d": 1, "the rest": 11}, "states_at_the_fermi_level_per_eV_per_atom_of_its_element": {"Ba 5d": 0.64, "Ca 3d": 0.28, "Zn 3d": 0.009, "Ga 4s": 0.017, "Ga 4p": 0.5}}, "ground_state": {"method": "r²SCAN", "program": "our DFT code", "energy_above_hull_meV_per_atom": 0, "magnetic_order": "none"}, "notes_on_the_results": {"notes": ["Within 1.5 eV of the Fermi level the density of states, per eV and atom and averaged over about 0.1 eV, is highest (0.91) at −0.65 eV. It stays above half of that from −1.33 to −0.38 eV. Within 1.5 eV of the Fermi level it is lowest (0.33) at +0.90 eV."]}, "run_times": {"this_property": ["Our DFT code, r²SCAN single point with density of states, 2 runs (6 atoms, 405 k-points, 2,312-point k-mesh for the density of states): 11 to 15 s each on 16 vCPUs (AMD EPYC).", "Of these, the runs added for the analysis of the shells (methods run: r²SCAN) used 4.0 vCPU-minutes.", "Of these, the runs added for the analysis of the Fermi level (methods run: r²SCAN) used 2.9 vCPU-minutes.", "A calculation may also rest on runs that weren't added for it."]}}